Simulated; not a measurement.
{"formula": "Li3Dy2TmSe6", "space_group": "C2/m", "property": "electric field gradients and quadrupole couplings", "method": {"name": "r²SCAN", "program": "our DFT code", "known_error": "In our tests on 74 crystals, 83 quadrupole couplings of various elements lay typically 10% from the measured ones, and within 25% four times in five, though small ones can be far off."}, "notes": ["The gradients are for atoms at rest. Vzz is the tensor's principal value of largest size. A coupling is the size of eQVzz/h, for the isotope's tabulated quadrupole moment Q (Stone, IAEA, INDC(NDS)-0833, 2021). A site's number counts its element's sites in the structure's order.", "Any hyperfine field from the 4f moments of Dy and Tm is left out.", "The remaining notes are on the crystal's structure and ground state.", "Dy and Tm are calculated as trivalent, with their 4f electrons held in the core, so those moments and levels are left out. Their PAW files are pslibrary's, regenerated with an added f projector that was set by agreement with VASP.", "Tm's empty 4f level may really lie below the conduction band, and narrow the gap.", "The gap in r²SCAN is typically 20 to 30% too narrow, by our tests."], "caution": "Some of these results are doubtful; see the notes after them.", "values": {"sites": {"Li1": {"Vzz_1e21_V_per_m2": 0.015, "asymmetry": 0.26, "Vzz_axis": "towards a neighbouring Se", "isotope": "7Li", "quadrupole_coupling_size_MHz": 0.014, "highest_NQR_line_MHz": 0.007}, "Li2": {"Vzz_1e21_V_per_m2": -0.008, "asymmetry": 0.56, "Vzz_axis": "towards a neighbouring Se", "isotope": "7Li", "quadrupole_coupling_size_MHz": 0.0074, "highest_NQR_line_MHz": 0.0039}, "Dy": {"Vzz_1e21_V_per_m2": null}, "Tm": {"Vzz_1e21_V_per_m2": null}, "Se1": {"Vzz_1e21_V_per_m2": 0.49, "asymmetry": 0.91}, "Se2": {"Vzz_1e21_V_per_m2": 0.48, "asymmetry": 0.66}}}, "structure": {"cell": {"a": 6.992, "b": 12.112, "c": 6.887, "beta": 109.78}, "sites": [["Li", "2a", 0, 0, 0], ["Li", "4g", 0, 0.3341, 0], ["Dy", "4h", 0, 0.1667, 0.5], ["Tm", "2d", 0, 0.5, 0.5], ["Se", "4i", 0.2533, 0, 0.7499], ["Se", "8j", 0.2485, 0.335, 0.7505]], "relaxed_in": "r²SCAN", "starting_structure": "a calculated one from the Alexandria database"}, "ground_state": {"method": "r²SCAN", "program": "our DFT code", "energy_above_hull_meV_per_atom": 0, "magnetic_order_without_4f_moments": "none"}, "notes_on_the_results": {"notes": ["In 10²¹ V/m², Vzz comes out as +1.04 (asymmetry 0.08) at Dy and +0.34 (asymmetry 0.58) at Tm. That isn't given as a value, since the 4f electrons are frozen as a round shell, which leaves out their own gradient.", "Where the asymmetry is near 1, Vzz's sign and axis say little."]}, "run_times": {"this_property": ["Our DFT code, r²SCAN single point with electric field gradients (12 atoms, 135 k-points): 11 s on 4 vCPUs (AMD EPYC)."]}}